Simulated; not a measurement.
{"formula": "UO3", "space_group": "P2_12_12_1", "property": "effective masses", "method": {"name": "r²SCAN without spin–orbit coupling or phonons, as the bare bands' conductivity masses, averaged over each edge's carriers at 300 K", "program": "The DFT code and BoltzTraP2 26.3.1"}, "notes": ["A carrier's mass is the harmonic mean over directions.", "The distance to the next band is the least at one k-point, among the states within 0.1 eV of the edge.", "A density-of-states mass gives the effective density of states at 300 K, and can lie under the conductivity mass where a band isn't parabolic.", "Values are capped at 50 mₑ. A heavier mass is only rough, and the interpolation's noise can make it far too light.", "In reality an actinide's 5f bands are much changed by spin–orbit coupling and by correlation, which are left out, so the figures for any edge that is made of them are only a rough guide.", "Coordinates of k are in the reciprocal axes of the conventional cell.", "The remaining notes are on the crystal's structure and ground state.", "The measured crystal that matches it was made under high pressure, and may be only metastable at normal pressure.", "A real form can lie above another if it is made at high pressure or temperature. DFT can also misrank two forms, as r²SCAN puts rutile above anatase, and hcp Co above bcc.", "Where empty 5f levels set the gap, that in r²SCAN can be far narrower than a hybrid functional's, and we haven't tested it against measurement.", "With spin–orbit coupling a gap in r²SCAN is usually too narrow, so it needn't be nearer the real one than the gap without."], "caution": "Some of these results are doubtful; see the notes after them.", "values": {"electron_mass_mₑ": 36, "electron_masses_by_direction_mₑ": {"along b": 23, "along a": 49, "along c": "over 50"}, "electron_density_of_states_mass_mₑ": 32, "effective_density_of_conduction_states_at_300_K_per_cm3": 4.5e+21, "conduction_bottom_at": "near k = (0.26, 0, 0)", "distance_to_the_next_conduction_band_eV": 0.0, "hole_mass_mₑ": 2.4, "hole_masses_by_direction_mₑ": {"along a": 1.6, "along c": 2.5, "along b": 4.0}, "hole_density_of_states_mass_mₑ": 4.2, "effective_density_of_valence_states_at_300_K_per_cm3": 2.2e+20, "valence_top_at": "zone-boundary point k = (0, 0, 0.5)", "distance_to_the_next_valence_band_eV": 0.0}, "structure": {"cell": {"a": 5.242, "b": 5.485, "c": 7.507}, "sites": [["U", "4a", 0.2168, 0.1205, 0.1836], ["O", "4a", 0.0391, 0.8608, 0.0909], ["O", "4a", 0.0773, 0.6167, 0.7477], ["O", "4a", 0.0857, 0.8688, 0.426]], "relaxed_in": "r²SCAN", "starting_structure": "a measured one from the Crystallography Open Database"}, "ground_state": {"method": "r²SCAN", "program": "dft", "energy_above_hull_meV_per_atom": 22, "magnetic_order": "none"}, "notes_on_the_results": {"notes": ["Electrons, whose edge lies at a point near k = (0.26, 0, 0): 22.6 mₑ along b, 49.2 along a and 50 along c, with a harmonic mean of 35.5. Their density-of-states mass, with all bands and valleys, is 32.0 mₑ. At the edge's own wavevector, the next band lies 0.06 eV higher. Among the states within 0.1 eV of the edge, that vertical distance falls to zero.", "Two bands meet at the valence top, to within 5 meV.", "HSE06 puts the conduction bottom near k = (0.33, 0.33, 0), so the electrons' masses may differ from these.", "The remaining notes are on the crystal's structure and ground state.", "The crystal lies 22 meV per atom above another structure of this formula, one from our own calculations in space group I4/mmm."], "on_the_method": {"known_error": "We have no test on bands as narrow as its electrons', whose masses depend strongly on the functional, and whose real carriers often hop as small polarons."}}, "run_times": {"this_property": ["r²SCAN single point with band energies, 2 runs (16 atoms, 54 k-points): 26 s (bands at 2 k-points) and 44 s (bands at 54 k-points) on 4 vCPUs (AMD EPYC).", "r²SCAN single point with band energies, 4 runs (16 atoms, 54 k-points): from 31 s (bands at 192 k-points) to 45 s (bands at 320 k-points) on 16 vCPUs (AMD EPYC), summing to 2.6 min.", "BoltzTraP2, band interpolation and Boltzmann transport (16 atoms, 17 bands, 472 irreducible k-points): 13 s on 4 vCPUs (AMD EPYC).", "Together these used 47 vCPU-minutes."]}}